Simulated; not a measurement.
{"formula": "LaY3Ti4O12", "space_group": "Pm", "property": "spontaneous polarisation and its reversal", "method": {"name": "r²SCAN+U (U = 1.4 eV on Ti), with a search for a non-polar structure from which the Berry phase could be followed, at 0 K", "program": "The DFT code, with our own scripts for that search", "known_error": "The error of these figures isn't known, since our tests against measurement counted no such run."}, "notes": ["References were sought only in the crystal's primitive cell. An antipolar order that needs a larger cell wasn't tried, and could lie far lower, even below the crystal.", "The remaining notes are on the crystal's structure and ground state.", "r²SCAN+U can choose the wrong magnetic order, or give one to a crystal that really has none.", "A U can give moments to a compound with one d electron that really has none, as it does the metal SrVO₃, and VO₂, whose ions really pair."], "caution": "Some of these results are doubtful; see the notes after them.", "values": {"spontaneous_polarisation_μC_per_cm2": null, "switching_barrier_upper_bound_meV_per_atom": null, "polar_well_depth_upper_bound_meV_per_atom": null, "ideal_switching_field_upper_bound_MV_per_cm": null}, "structure": {"cell": {"a": 5.4, "b": 7.679, "c": 5.739, "beta": 90.07}, "sites": [["La", "1a", 0.0008, 0, 0.0023], ["Y", "1a", 0.4608, 0, 0.4928], ["Y", "1b", 0.5015, 0.5, 0.6359], ["Y", "1b", 0.9574, 0.5, 0.1442], ["Ti", "2c", 0.4797, 0.2554, 0.0654], ["Ti", "2c", 0.984, 0.2526, 0.5677], ["O", "1a", 0.5758, 0, 0.1068], ["O", "1a", 0.8625, 0, 0.5871], ["O", "1b", 0.103, 0.5, 0.5274], ["O", "1b", 0.3534, 0.5, 0.0197], ["O", "2c", 0.1822, 0.2031, 0.2673], ["O", "2c", 0.2984, 0.1979, 0.7487], ["O", "2c", 0.6796, 0.311, 0.3721], ["O", "2c", 0.7877, 0.3105, 0.8758]], "relaxed_in": "r²SCAN+U (U = 1.4 eV on Ti)", "starting_structure": "a calculated one from the Materials Project"}, "ground_state": {"method": "r²SCAN+U", "program": "dft", "energy_above_hull_meV_per_atom": 10, "magnetic_order": "ferromagnetic"}, "notes_on_the_results": {"notes": ["No polarisation or barrier is given. The reference is a non-polar structure halfway to the reversed crystal, but it came out with no gap, or one under 0.15 eV, which in a magnet may be a failing of the calculation. Each atom is taken straight to a nearby place of its kind in the reversed copy, so routes on which a group turns far, and most on which layers slide, aren't tried.", "Relaxed with its symmetry held, the reference has space group P2/m, and came out 154 meV per atom above the crystal.", "With its own axes and origin, it has a = 5.363 Å, b = 8.082 Å, c = 5.453 Å and beta = 90.17°, with La at 1a (0, 0, 0), Y at 1b (0, 0.5, 0), Y at 1g (0.5, 0, 0.5), Y at 1h (0.5, 0.5, 0.5), Ti at 2j (0.5, 0.2523, 0), Ti at 2k (0, 0.2525, 0.5), O at 1c (0, 0, 0.5), O at 1d (0.5, 0, 0), O at 1e (0.5, 0.5, 0), O at 1f (0, 0.5, 0.5), O at 4o (0.1708, 0.262, 0.8173) and O at 4o (0.333, 0.2492, 0.3215).", "This reference did relax, but we give no depth for the polar well where a calculation on its route failed or is in doubt.", "With a U this crystal's electrons have several states, which weren't searched again in the reference. That could therefore lie lower, so its energy, the well's depth and the field aren't given as values. Where a reference slides back into the crystal, it is relaxed again from a symmetric filling of the orbitals, which can leave it tens of meV per atom too high."]}, "run_times": {"this_property": ["r²SCAN+U relaxation, 4 runs (20 atoms, spin-polarised): from 38 s (36 k-points, 10 steps) to 1.7 min (150 k-points, 11 steps) on 16 vCPUs (AMD EPYC), summing to 4.5 min.", "r²SCAN+U single point (20 atoms, 168 k-points, spin-polarised): 33 s on 16 vCPUs (AMD EPYC).", "Together these used 80 vCPU-minutes."]}}